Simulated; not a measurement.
{"formula": "YMg30CoO32", "space_group": "P4/mmm", "property": "magnetic ground state among collinear orders", "method": {"name": "r²SCAN+U (U = 2.3 eV on Co)", "program": "dft", "known_error": "On oxides and halides with a U in our tests, it told rightly whether a magnet has a net moment or is an antiferromagnet in 158 of 184, missed measured ordered moments by 0.3 μB on average, and gave an order to 10 of 11 that really have none. Its competing phases and elements may have used any of our builds. Put on one zero, their energies agreed within 0.13 meV per atom in nine of ten, but about one magnetic run in fifty ended in another state."}, "notes": ["The moments are spins alone, and a site's is that within a sphere whose radius is about 0.4 of its atom's shortest bond.", "In our tests on oxides, the gap in r²SCAN with a U missed measured ones by 0.5 eV on average, and was about as often too wide as too narrow."], "caution": "Some of these results are doubtful; see the notes after them.", "structure": {"cell": {"a": 8.482, "c": 8.477}, "sites": [["Y", "1a", 0, 0, 0], ["Mg", "1b", 0, 0, 0.5], ["Mg", "1d", 0.5, 0.5, 0.5], ["Mg", "2e", 0, 0.5, 0.5], ["Mg", "2f", 0, 0.5, 0], ["Mg", "4j", 0.2597, 0.2597, 0], ["Mg", "4k", 0.2519, 0.2519, 0.5], ["Mg", "8s", 0.2575, 0, 0.2556], ["Mg", "8t", 0.2538, 0.5, 0.2484], ["Co", "1c", 0.5, 0.5, 0], ["O", "2g", 0, 0, 0.2597], ["O", "2h", 0.5, 0.5, 0.2626], ["O", "4i", 0, 0.5, 0.2533], ["O", "4l", 0.2583, 0, 0], ["O", "4m", 0.2505, 0, 0.5], ["O", "4n", 0.2385, 0.5, 0], ["O", "4o", 0.2483, 0.5, 0.5], ["O", "8r", 0.2495, 0.2495, 0.2495]], "relaxed_in": "r²SCAN+U (U = 2.3 eV on Co)", "starting_structure": "a calculated one from the Materials Project"}, "values": {"magnetic_order": "ferromagnetic", "kind_of_order_is_decided_in_this_method": false, "net_moment_μB_per_formula_unit": 2.0, "magnetisation_T": 0.038, "site_moments_μB": {"Co": 1.85}}, "ground_state": {"method": "r²SCAN+U", "program": "dft", "energy_above_hull_meV_per_atom": 50}, "notes_on_the_results": {"notes": ["The lowest calculated mixture of competing phases rests on the fitted energy of Co, with which that metal's compounds are usually off by 0.1 eV for each of its atoms, and seldom by over 0.3. Alloys and other metal-rich compounds of Co are left out in r²SCAN+U, and one of them might lower the mixture.", "The magnetic order is undecided, since the lowest states are too close to rank with confidence. One of them has opposed spins and no net moment, and the values are for another. The spins lie 8.5 Å or more apart and hardly couple, so they would be paramagnetic at all but the lowest temperatures.", "This is the lowest state found from seven collinear starts. With the full k-points, and relaxed only where that promised a gain, the best other state, in which the share of Co–Co pairs that are opposed is all at 8.48 Å, lies within 0.1 meV per Co of it."]}}